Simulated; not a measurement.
{"formula": "Sr3FeN3", "space_group": "Cmcm", "property": "lattice thermal conductivity", "of": {"temperature_K": 300}, "method": {"name": "the phonons' Boltzmann equation with three-phonon, four-phonon and isotope scattering but none by spins, and wave-like tunnelling between branches, on forces from r²SCAN", "program": "The DFT code, phono3py 4.13 and FourPhonon 1.3, with our own scripts for the force constants", "known_error": "In our test of r²SCAN near 300 K on 44 crystals that are bonded in three dimensions, it lay typically 13% above single crystals' measured values and 50% above polycrystals', and one in ten was off by a factor of 2. None of those was a metal or a magnet, or held hydrogen."}, "notes": ["The crystal is taken as perfectly ordered, and any mixing of its elements on one kind of site, as in a solid solution, would usually lower the conductivity, and greatly if their masses differ widely.", "The conductivity is a mean over directions, for the perfect lattice as it is at 0 K, whether or not that survives to this temperature.", "The strongest bonds set the cubic forces' share, which says little of a loosely held atom.", "The carriers' medians are weighted by the heat that each mode carries, and that of the free path needn't be the product of the other two. These medians follow whichever modes still carry the heat, so more scattering can raise them.", "Branches are counted from the lowest at each wavevector.", "The phonons' mesh has 450 wavevectors, and a listed mode's share of the heat is that of all its equivalent wavevectors together. The modes nearest Γ also stand for the longer waves that the mesh misses, so their shares, and those of the lowest frequencies, depend on the mesh.", "Tunnelling between branches is in the conductivity, and is left out of the shares of the heat and of the medians.", "An element's sites are numbered in the order in which the structure lists them.", "The heat capacity and the diffusivity too are the vibrations' alone.", "Wavevectors q are in the reciprocal axes of the conventional cell.", "The remaining notes are on the crystal's structure and ground state.", "r²SCAN can choose the wrong magnetic order, or give one to a crystal that really has none."], "caution": "Some of these results are doubtful; see the notes after them.", "structure": {"cell": {"a": 8.924, "b": 10.508, "c": 5.365}, "sites": [["Sr", "4c", 0, 0.1089, 0.25], ["Sr", "8g", 0.2132, 0.3797, 0.25], ["Fe", "4c", 0, 0.6999, 0.25], ["N", "4c", 0, 0.8727, 0.25], ["N", "8g", 0.1887, 0.6365, 0.25]], "relaxed_in": "r²SCAN", "starting_structure": "a guess, made by putting other elements into a known structure and scaling its cell"}, "values": {"conductivity_W_per_m_K": 4.0, "conductivity_by_axis_W_per_m_K": {"a": 3.2, "b": 3.9, "c": 4.8}, "isotopically_pure_conductivity_W_per_m_K": 4.0, "conductivity_in_100_nm_grains_W_per_m_K": 2.6, "conductivity_by_axis_within_one_100_nm_grain_W_per_m_K": {"a": 2.3, "b": 2.4, "c": 3.2}, "frequency_below_which_heat_is_carried_in_100_nm_grains_cm-1": {"50%": 69, "90%": 163}, "percent_of_heat_by_the_lowest_three_branches_in_100_nm_grains": 56, "lattice_thermal_diffusivity_mm2_per_s": 2.0, "isochoric_heat_capacity_MJ_per_m3_K": 1.97, "heat_carriers": {"median_free_path_nm": 31, "median_speed_km_per_s": 2.4, "median_lifetime_ps": 11, "percent_of_heat_capacity_that_carries_half_the_heat": 0.8}, "frequency_below_which_heat_is_carried_cm-1": {"50%": 48, "90%": 138}, "percent_of_heat_by_frequency_cm-1": {"0 to 20": 13, "20 to 40": 27, "40 to 60": 22, "60 to 80": 9, "80 to 100": 8, "100 to 120": 7, "120 to 140": 4, "140 to 160": 3, "160 to 180": 1, "180 to 200": 1, "over 200": 5}, "percent_of_heat_by_branch": {"1": 29, "2": 25, "3": 15, "4": 5, "5": 2, "6": 4, "7 to 42": 19}, "modes_that_carry_the_most_heat": [{"branch": 2, "at": "q = (0, 0, 1/9)", "equivalent_wavevectors": 2, "frequency_cm-1": 20, "speed_km_per_s": 2.9, "lifetime_ps": 160, "percent_of_heat": 4.9}, {"branch": 2, "at": "q = (0, 1/5, 0)", "equivalent_wavevectors": 2, "frequency_cm-1": 18, "speed_km_per_s": 2.8, "lifetime_ps": 200, "percent_of_heat": 4.8}, {"branch": 1, "at": "q = (1/5, 1/5, 0)", "equivalent_wavevectors": 4, "frequency_cm-1": 25, "speed_km_per_s": 2.5, "lifetime_ps": 89, "percent_of_heat": 3.6}, {"branch": 3, "at": "q = (0, 1/5, 1/9)", "equivalent_wavevectors": 4, "frequency_cm-1": 49, "speed_km_per_s": 5.0, "lifetime_ps": 20, "percent_of_heat": 3.0}, {"branch": 1, "at": "q = (1/5, 0, 0)", "equivalent_wavevectors": 2, "frequency_cm-1": 17, "speed_km_per_s": 2.2, "lifetime_ps": 140, "percent_of_heat": 2.8}, {"branch": 1, "at": "q = (0, 0, 1/9)", "equivalent_wavevectors": 2, "frequency_cm-1": 15, "speed_km_per_s": 2.2, "lifetime_ps": 150, "percent_of_heat": 2.7}, {"branch": 3, "at": "q = (1/5, 1/5, 1/9)", "equivalent_wavevectors": 8, "frequency_cm-1": 57, "speed_km_per_s": 4.5, "lifetime_ps": 11, "percent_of_heat": 2.5}, {"branch": 1, "at": "q = (0, 1/5, 1/9)", "equivalent_wavevectors": 4, "frequency_cm-1": 22, "speed_km_per_s": 2.3, "lifetime_ps": 56, "percent_of_heat": 1.9}], "heat_capacity_weighted_anharmonic_linewidth_percent_of_frequency": 2.7, "cubic_forces_at_classical_thermal_displacements_percent_of_harmonic": 19, "four_phonon_percent_of_heat_carrying_phonons_scattering": 6, "tunnelling_percent_of_conductivity": 6}, "ground_state": {"method": "r²SCAN", "program": "dft", "energy_above_hull_meV_per_atom": 55, "magnetic_order": "antiferromagnetic"}, "notes_on_the_results": {"notes": ["The force constants were fitted to the forces in 50 randomly displaced supercells, without the long-range forces of Born charges, which couldn't be calculated.", "The forces are those of the antiferromagnetic state that was calculated, at 0 K. Its spins then have less symmetry than the crystal, so the fit averages the force constants over their domains, and misses the harmonic forces by 4.5%. Heat that the spins carry is left out, and so is their scattering of phonons. That scattering would lower the lattice's part, above all where the spins are disordered. In our test at 300 K, MnF₂, MnO and MnTe, and NiO and Fe₂O₃ with a U, came out at 0.7 to 1.4 times their measured conductivities, but Cr₂O₃ at 3.4 times.", "The conductivity would be 8% higher without four-phonon scattering, and 1% lower in the relaxation-time approximation.", "Our own correction for the longest sound waves, which phono3py's mesh samples poorly, gives 15% of the conductivity.", "The grains' walls are taken to scatter every phonon. The conductivity in grains includes 0.24 W/(m K) of tunnelling, which was calculated again with the walls' scattering added to the modes' widths. The values by axis within one grain include tunnelling.", "Tunnelling isn't calculated again for the mean values without four-phonon scattering and with one isotope of each element, but is held at 0.24 W/(m K).", "By the fitted force constants, the lowest optical mode at Γ is 70 cm⁻¹, with 96% of its kinetic energy on Sr (48% on Sr2 and 48% on Sr1); and the lowest mode of the waves that double the cell, at the zone-boundary point q = (1, 0, 0), is 30 cm⁻¹, with 64% of its kinetic energy on Sr (63% on Sr2), 19% on N (17% on N2) and 17% on Fe. Under 40 cm⁻¹ the fit can be off by tens of cm⁻¹, and can hide a weak instability. A mode can be low because its atoms are heavy, so these shares needn't show which atom is held most loosely.", "A separate calculation of its harmonic spectrum, by frozen waves, found no imaginary mode at its own wavevectors.", "The remaining notes are on the crystal's structure and ground state.", "The crystal lies 55 meV per atom above another structure of this formula, one from the Materials Project in space group P6_3/m.", "Without a U, the gap in r²SCAN of a compound with moments on an open d shell can be several times too narrow."]}, "run_times": {"this_property": ["Drawing of randomly displaced supercells: 2 s on 4 vCPUs (Intel Xeon).", "r²SCAN single point, 54 runs (spin-polarised): from 47 s (84 atoms, 12 k-points) to 30 min (140 atoms, 20 k-points) on 16 vCPUs, summing to 4.5 h.", "PBEsol+U single point, 8 runs (28 atoms, spin-polarised): from 13 s (32 k-points) to 35 s (96 k-points) on 16 vCPUs, summing to 3.2 min.", "PBEsol+U search for the lowest filling of the orbitals (28 atoms, 8 k-points, spin-polarised, light settings): 9 s on 4 vCPUs (AMD EPYC).", "PBEsol+U relaxation (28 atoms, 48 k-points, spin-polarised, 6 steps): 44 s on 16 vCPUs (Intel Xeon).", "PBEsol+U single point with band energies, 2 runs (28 atoms, 96 k-points, spin-polarised): 32 s (bands at 5 k-points) and 54 s (bands at 87 k-points) on 16 vCPUs (Intel Xeon).", "phono3py and FourPhonon, phonon Boltzmann transport with three-phonon scattering and randomly sampled four-phonon processes, after a fit of force constants to given forces (14 atoms, 450 three-phonon q-points): 3.1 min on 16 vCPUs (Intel Xeon).", "Together these used 75 vCPU-hours."]}}